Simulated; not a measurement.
{"formula": "YScPd", "space_group": "Pnma", "property": "relaxed structure and formation energy", "method": {"name": "r²SCAN", "program": "our DFT code", "known_error": "On alloys and other crystals with few anions or none in our tests, it missed measured formation enthalpies by 0.05 eV per atom and volumes by 1.5% on average. Its competing phases and elements may have used any of our builds. Put on one zero, their energies agreed within 0.13 meV per atom in nine of ten, but about one magnetic run in fifty ended in another state."}, "notes": ["A learned potential took the relaxation's first steps, and DFT finished it. No distortion of lower symmetry was looked for, except any that an order of spins or orbitals brings, so the crystal may be unstable against one.", "The hull is built from a list of measured and predicted phases of these elements, in the same method. Most of those were relaxed by a learned potential and then loosely by DFT, which in a few left the potential's cell as it was.", "In our tests the cohesive energies of 22 transition metals missed by 0.4 eV per atom on average, and a compound carries its elements' errors in proportion.", "The states at the Fermi level are averaged over about 0.1 eV.", "The formation energy is relative to hcp Y (ferromagnetic in r²SCAN, unlike the real metal; the moments lower that metal by about 40 meV per Y atom), hcp Sc (ferromagnetic in r²SCAN, unlike the real metal; the moments lower that metal by about 40 meV per Sc atom) and fcc Pd (ferromagnetic in r²SCAN, unlike the real metal; the moments lower that metal by about 10 meV per Pd atom)."], "values": {"formation_energy_eV_per_atom": -0.655, "energy_above_hull_meV_per_atom": 0, "cohesive_energy_eV_per_atom": 4.74, "band_gap_eV": 0.0, "states_at_fermi_level_per_eV_per_atom": 1.06, "unenhanced_sommerfeld_coefficient_mJ_per_K2_per_mol_of_atoms": 2.49, "density_g_per_cm3": 5.81, "volume_Å3_per_atom": 22.9, "magnetic_order": "none", "dimensions_of_bonding": 3, "is_polar": false, "nearest_neighbours_Å": {"Sc–Pd": 2.66, "Y–Pd": 2.82}, "neighbours": {"Y": "5 Pd (1 at 2.82, 2 at 3.12 and 2 at 3.40 Å), 6 Sc at 3.33 to 3.46 Å and 4 Y (2 at 3.69 and 2 at 3.79 Å)", "Sc": "4 Pd (1 at 2.66 and 3 at 2.86 Å), 2 Sc at 3.30 Å and 6 Y at 3.33 to 3.46 Å", "Pd": "4 Sc (1 at 2.66 and 3 at 2.86 Å) and 5 Y (1 at 2.82, 2 at 3.12 and 2 at 3.40 Å)"}, "lowest_mixture_of_other_formulas": [{"formula": "Sc2Pd", "space_group": "Fd-3m", "share_of_atoms": 0.5, "formation_energy_eV_per_atom": -0.662, "structure_is_from": "the Materials Project"}, {"formula": "Y3Pd", "space_group": "Pnma", "share_of_atoms": 0.333, "formation_energy_eV_per_atom": -0.481, "structure_is_from": "the Materials Project"}, {"formula": "YPd", "space_group": "Cmcm", "share_of_atoms": 0.167, "formation_energy_eV_per_atom": -0.921, "structure_is_from": "the Materials Project"}], "energy_above_that_mixture_meV_per_atom": -10}, "structure": {"cell": {"a": 6.956, "b": 4.712, "c": 8.386}, "sites": [["Y", "4c", 0.0207, 0.25, 0.1762], ["Sc", "4c", 0.1387, 0.25, 0.5765], ["Pd", "4c", 0.2568, 0.25, 0.903]], "relaxed_in": "r²SCAN", "before_relaxation": {"source": "a guess, made by putting other elements into another crystal's structure, and relaxing or resizing it with learned potentials", "space_group": "Pnma", "cell": {"a": 7.012, "b": 4.696, "c": 8.373}, "sites": [["Y", "4c", 0.0197, 0.25, 0.1766], ["Sc", "4c", 0.1429, 0.25, 0.5772], ["Pd", "4c", 0.2644, 0.25, 0.9022]]}}, "notes_on_the_results": {"notes": ["An estimate puts this formula's other structure higher. It rests on a stored DFT result in VASP's r²SCAN, shifted by a fit to the scale of our DFT code's r²SCAN. Only the shift depends on a structure that a learned potential relaxed. The nearest is in space group P-62m, and is estimated to lie about 20 meV per atom higher.", "The relaxed crystal is itself among the listed phases, one built by analogy with a form of TbPdAs.", "No lower state came from starting with parallel or opposed spins."]}, "run_times": {"relaxation_and_ground_state": ["The learned potential PET-MAD, first guess at the structure, which DFT may not use (12 atoms): 14 s on 4 vCPUs (AMD EPYC).", "Our DFT code, r²SCAN single point, 15 runs (12 atoms): from 14 s (120 k-points, light settings) to 58 s (120 k-points, spin-polarised, light settings) on 4 vCPUs (AMD EPYC), summing to 8.8 min.", "Our DFT code, r²SCAN single point, 5 runs: from 10 s (12 atoms, 120 k-points, spin-polarised, light settings) to 43 s (24 atoms, 72 k-points, spin-polarised, light settings) on 16 vCPUs (AMD EPYC), summing to 1.9 min.", "Our DFT code, r²SCAN relaxation (12 atoms, 144 k-points, 6 steps): 15 s on 16 vCPUs (AMD EPYC).", "Our DFT code, r²SCAN single point with band energies (12 atoms, 168 k-points, bands at 170 k-points): 14 s on 16 vCPUs (AMD EPYC).", "Together these used 74 vCPU-minutes."]}}